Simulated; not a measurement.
{"formula": "LaCrO4", "space_group": "I4_1/amd", "property": "Raman spectrum", "method": {"name": "harmonic modes at Γ, from force constants by displacements in r²SCAN+U", "program": "The DFT code, with our own scripts for the modes and their symmetries", "known_error": "In our tests on 11 magnets with a gap, ten of them with a U, half of 62 measured Raman lines were met within 1.2%, and nine in ten within 3.8%."}, "notes": ["Only a few kinds of bond are examined in naming a mode's motion, so it may also stretch others.", "Scattering by magnons is left out.", "The remaining notes are on the crystal's structure and ground state.", "r²SCAN+U can choose the wrong magnetic order, or give one to a crystal that really has none."], "structure": {"origin_choice": 2, "cell": {"a": 7.437, "c": 6.504}, "sites": [["La", "4a", 0, 0.75, 0.125], ["Cr", "4b", 0, 0.25, 0.375], ["O", "16h", 0, 0.0756, 0.2065]], "relaxed_in": "r²SCAN+U (U = 1 eV on Cr)", "starting_structure": "a guess, made by putting other elements into another crystal's structure, and relaxing or resizing it with learned potentials"}, "values": {"lines_allowed_by_symmetry": 12, "strongest_line_cm-1": null, "strongest_line_percent_of_area": null, "strongest_line_efficiency_1e-9_per_cm_per_sr": null, "total_efficiency_1e-9_per_cm_per_sr": null, "lines": [{"frequency_cm-1": 105, "symmetry": "Eg", "kinetic_energy_and_motion": "La 60%, Cr 24%, O 16%"}, {"frequency_cm-1": 121, "symmetry": "B1g", "kinetic_energy_and_motion": "La 81%"}, {"frequency_cm-1": 121, "symmetry": "B2g", "kinetic_energy_and_motion": "O 100%; bends CrO₄ groups"}, {"frequency_cm-1": 144, "symmetry": "Eg", "kinetic_energy_and_motion": "O 57%, La 32%"}, {"frequency_cm-1": 223, "symmetry": "Eg", "kinetic_energy_and_motion": "O 69%, Cr 24%; turns CrO₄ groups"}, {"frequency_cm-1": 234, "symmetry": "B1g", "kinetic_energy_and_motion": "O 49%, Cr 32%, La 19%; shifts CrO₄ groups"}, {"frequency_cm-1": 357, "symmetry": "Eg", "kinetic_energy_and_motion": "O 85%; bends CrO₄ groups"}, {"frequency_cm-1": 391, "symmetry": "A1g", "kinetic_energy_and_motion": "O 100%; bends CrO₄ groups"}, {"frequency_cm-1": 479, "symmetry": "B1g", "kinetic_energy_and_motion": "O 80%, Cr 20%; bends CrO₄ groups"}, {"frequency_cm-1": 752, "symmetry": "Eg", "kinetic_energy_and_motion": "O 72%, Cr 27%; stretches Cr–O antisymmetrically"}, {"frequency_cm-1": 840, "symmetry": "B1g", "kinetic_energy_and_motion": "O 63%, Cr 37%; stretches Cr–O antisymmetrically"}, {"frequency_cm-1": 867, "symmetry": "A1g", "kinetic_energy_and_motion": "O 100%; stretches Cr–O symmetrically"}], "optical_modes_by_where_symmetry_allows_them": {"Raman": "2A1g + 4B1g + B2g + 5Eg", "infrared": "3A2u + 4Eu", "neither Raman nor infrared": "A1u + A2g + B1u + 2B2u"}}, "ground_state": {"method": "r²SCAN+U", "program": "dft", "energy_above_hull_meV_per_atom": 2, "magnetic_order": "antiferromagnetic"}, "notes_on_the_results": {"notes": ["The lines' areas aren't calculated. The DFT code gives a magnet's only in a GGA, and in PBEsol without a U this one has no gap, or almost none.", "A separate calculation of its harmonic spectrum, by frozen waves, found no imaginary mode at its own wavevectors.", "The remaining notes are on the crystal's structure and ground state.", "In our tests on oxides of tetravalent or pentavalent Cr, so narrow a gap in r²SCAN with a U was typically a quarter of HSE06's. So it may be several times too narrow, though the only one that we could set against measurement was too wide."]}, "run_times": {"this_property": ["r²SCAN+U finite-difference Γ-point phonons with their ground state (12 atoms, 6×6×6 k-mesh, spin-polarised): 6.0 min on 16 vCPUs (Intel Xeon).", "PBEsol single point (12 atoms, 45 k-points, spin-polarised): 12 s on 4 vCPUs (Intel Xeon).", "Together these used 97 vCPU-minutes."]}}